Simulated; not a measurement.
{"material": "amorphous SiO₂/largely crystalline HfO₂ with an oxide layer of 75% Lu and 25% Ho", "family": "dipole layers between amorphous silica and largely crystalline hafnia", "design": {"dopant": "Ho", "codopant": "Lu", "share": 75}, "added_cations_1e14_per_cm2": {"Ho": 1.81, "Lu": 5.44}, "method": "Learned potentials made this structure. NEP89 quenched the two films, and PET-MAD relaxed them, and then, with every mass set to 25 u, melted the middle of the stack at 5000 K, held it at 3200 K for 4.5 ps, cooled it to 1400 K in 9 ps and then to 100 K, and relaxed it. r²SCAN in our DFT code at 500 eV (PAW, Γ point, dipole correction) then relaxed it for up to 12 steps, towards 0.12 eV/Å. Atoms tagged 0 stayed where the potentials put them, and those tagged 2 moved as one body. The undoped stacks' and crystalline oxides' values were calculated beforehand in our DFT code, with the same PAW files. A threshold shift is the vacuum step of a blank, which is the same stack with a layer of HfO₂, less this stack's. The learned potential is poor for open 4f shells, so it melted Y in place of Ho, and only the DFT relaxation tells the two apart. There Ho is trivalent, with its 4f electrons held in the core, so their levels are left out of the gap.", "check_against_measurements": "This method missed its check: for six elements, differences between mean shifts were 0.32 V off, where 0.25 was allowed and predicting no change gives 0.44. That supports a large change's direction, and not its size. The other quantities are unchecked. No measured shift was compared for Ho. No measured shift was compared for Lu.", "limits": "There is no silicon channel, gate metal or fixed charge, and the layer was put at the interface by hand. The potentials have no explicit long-range electrostatics. PET-MAD's energies favour large dipoles more than r²SCAN's do, so it probably exaggerates differences between layers. The slab's free faces can set its gap. The melt's height is fixed by an assumed volume for each oxide, which the added thickness mostly repeats.", "note": "This is one small glass. Its step scatters from glass to glass by 0.6 to 1.2 V, depending on the layer, so only the mean of many is a prediction. A state's shares are as our DFT code divides it among the atoms, and another division would give other shares.", "caution": "Some of these results are doubtful; see the notes after them.", "zero_of_the_shifts": "The blank only adds HfO₂ to HfO₂, which should shift nothing, yet its vacuum step lies 0.26 ± 0.05 V from that of the stack with no layer, for an unknown cause. So the zero of these shifts is unsure by about that much, and those from the blank were mostly more negative than the measured ones. This layer's mean shift is negative from the blank and positive from the stack with no layer, so the calculation doesn't show which way it moves a threshold.", "threshold_shift_of_all_cells_V": {"mean": -0.136, "standard_error": 0.077, "cells": 128, "mean_from_the_stack_with_no_layer": 0.129}, "r2SCAN": {"vacuum_step_hafnia_less_silica_eV": -2.46, "slab_gap_eV": 3.458, "highest_filled_state_shares": {"Si": 0.03, "O": 0.88, "Hf": 0.0, "Lu": 0.09, "Ho": 0.0}, "lowest_empty_state_shares": {"Si": 0.0, "O": 0.39, "Hf": 0.61, "Lu": 0.0, "Ho": 0.0}, "threshold_shift_V": 0.528, "largest_force_left_eV_per_angstrom": 0.104, "dopants": {"Ho": {"effective_coordination_number": 4.54, "oxygen_bond_angstrom": 2.205, "share_of_its_oxygens_on_Si": 0.3, "share_of_its_oxygens_on_Hf": 0.7}, "Lu": {"effective_coordination_number": 5.38, "oxygen_bond_angstrom": 2.213, "share_of_its_oxygens_on_Si": 0.46, "share_of_its_oxygens_on_Hf": 0.68}}, "Si_O_Si_bridges": 40, "oxygens_on_one_Si": 16, "O_O_bonds": 0}, "structure_from_the_learned_potentials": {"cell_angstrom": [10.5, 10.5, 29.0], "elements": "Si O O O O Si Si O O O Si O Si O O Si Si O Si Si O O O O O O O Si O O Si O O O O O O O Si O Si Si O O Si O Si O O O O Si O O O O Si O O O Si O O Si O O Si O O Si Si Si O Hf Hf O O O O O O O O Hf O Hf O O O O O Hf O Hf O Hf O O O O O Hf Hf O O Hf Hf O O O O O Hf Hf O O O O Hf Hf O O O O Hf Hf O O O O Hf Hf O O Hf Hf O Hf Hf O O O Hf O Lu Lu O O O O O O O Ho O O Lu Lu Lu O Lu O Ho O", "tags": "00000101101101110010101010110010110000110110010101101101111000011010010022122212111111222121212112212111221211122211112212211211122222211221221111111111111111111111", "positions_angstrom": [[2.89, 8.423, 5.757], [7.888, 6.806, 6.105], [8.286, 2.009, 7.083], [9.665, 8.575, 5.609], [4.387, 8.602, 5.181], [7.362, 2.026, 15.8], [6.776, 9.222, 8.638], [4.191, 3.342, 9.807], [1.575, 6.629, 12.261], [8.072, 8.752, 7.774], [6.412, 0.216, 13.634], [0.108, 5.772, 10.432], [1.938, 3.24, 6.824], [7.175, 10.491, 9.532], [6.58, 7.15, 11.959], [9.309, 5.059, 9.793], [1.843, 8.073, 8.298], [3.144, 2.26, 6.344], [7.892, 6.295, 12.291], [1.388, 6.0, 6.298], [6.547, 2.309, 10.428], [4.971, 0.527, 5.591], [0.436, 4.105, 12.656], [1.742, 9.541, 5.399], [9.69, 3.486, 9.715], [8.966, 5.626, 8.293], [8.219, 5.4, 10.981], [3.274, 4.681, 16.515], [0.643, 9.047, 7.756], [0.4, 2.81, 6.519], [10.468, 2.074, 10.019], [2.182, 4.626, 6.061], [2.391, 1.766, 13.244], [7.334, 1.363, 14.354], [7.006, 9.18, 5.346], [5.868, 2.868, 6.036], [1.496, 6.551, 7.83], [10.315, 5.756, 6.001], [2.512, 7.69, 11.364], [6.056, 8.198, 9.704], [8.16, 8.385, 6.18], [6.335, 0.731, 10.725], [9.948, 1.451, 11.4], [10.125, 0.452, 6.129], [8.85, 5.644, 6.67], [3.998, 7.101, 11.1], [0.329, 9.528, 6.219], [1.962, 8.126, 9.89], [4.987, 1.571, 8.095], [7.98, 3.52, 15.694], [4.994, 9.137, 12.157], [9.874, 1.693, 7.101], [1.619, 2.172, 10.423], [4.854, 0.715, 13.847], [2.157, 7.042, 5.321], [1.436, 7.875, 15.543], [5.415, 7.953, 11.197], [2.358, 4.625, 10.871], [9.006, 7.339, 13.019], [5.635, 9.435, 7.511], [4.702, 1.822, 6.502], [6.578, 3.609, 8.397], [3.113, 8.473, 7.374], [1.046, 5.181, 11.632], [6.99, 0.335, 12.132], [1.97, 3.516, 8.408], [2.595, 3.392, 9.879], [10.328, 1.296, 8.585], [8.047, 4.34, 6.205], [5.529, 2.669, 9.213], [7.188, 3.207, 6.927], [5.518, 9.542, 5.898], [3.569, 2.114, 21.991], [0.068, 0.644, 23.384], [1.764, 7.492, 17.404], [7.064, 2.114, 21.996], [5.314, 4.601, 23.761], [5.32, 7.042, 23.812], [5.315, 8.969, 20.017], [5.32, 9.851, 23.757], [8.705, 5.98, 19.216], [1.838, 4.171, 16.052], [1.778, 8.683, 20.217], [3.365, 9.872, 19.69], [5.358, 5.92, 19.265], [0.128, 4.935, 19.473], [0.066, 4.642, 21.804], [0.063, 7.365, 21.999], [0.074, 9.893, 21.8], [1.777, 0.651, 19.877], [1.821, 9.848, 23.755], [7.738, 7.7, 14.768], [3.566, 4.642, 21.805], [3.51, 4.891, 19.725], [0.067, 2.116, 21.998], [7.112, 4.863, 19.725], [3.653, 3.747, 17.917], [3.567, 7.363, 22.001], [8.815, 4.601, 23.76], [8.829, 3.528, 20.186], [7.071, 7.361, 21.993], [0.418, 1.97, 13.116], [9.051, 7.448, 17.624], [3.916, 1.041, 18.613], [1.821, 1.79, 23.807], [3.57, 0.644, 23.382], [5.39, 2.324, 18.382], [8.813, 7.046, 23.819], [9.162, 8.617, 15.79], [4.395, 4.249, 15.428], [2.023, 1.15, 16.34], [3.573, 9.888, 21.8], [7.067, 5.895, 23.388], [8.815, 3.231, 22.286], [0.218, 6.065, 17.616], [8.879, 0.605, 20.046], [0.167, 8.696, 18.024], [8.529, 6.106, 16.159], [7.066, 0.646, 23.387], [8.816, 8.481, 22.284], [5.246, 3.454, 20.142], [1.814, 4.598, 23.76], [8.821, 9.854, 23.752], [8.921, 8.614, 20.166], [8.751, 2.036, 18.68], [1.816, 8.479, 22.284], [0.226, 10.472, 13.893], [6.75, 1.013, 18.916], [1.829, 3.573, 20.049], [5.315, 1.794, 23.814], [5.316, 3.233, 22.286], [5.32, 8.479, 22.285], [1.811, 7.04, 23.813], [7.067, 9.891, 21.803], [0.062, 5.894, 23.389], [7.262, 9.726, 19.717], [3.327, 8.708, 18.002], [1.818, 3.232, 22.284], [3.564, 5.893, 23.391], [1.944, 6.039, 19.428], [8.815, 1.794, 23.813], [7.068, 4.639, 21.805], [0.117, 9.958, 19.696], [7.118, 3.581, 18.232], [10.414, 0.463, 15.964], [6.493, 4.974, 15.427], [5.791, 2.092, 16.358], [10.456, 0.924, 18.164], [10.32, 2.418, 14.966], [2.203, 8.975, 12.318], [4.729, 0.643, 10.577], [10.307, 3.496, 18.054], [6.768, 9.327, 14.346], [3.517, 2.014, 15.075], [6.113, 7.008, 15.887], [7.288, 8.456, 18.091], [0.525, 8.39, 13.716], [1.833, 2.052, 18.291], [3.551, 0.173, 12.179], [7.392, 5.593, 13.681], [10.088, 4.345, 16.041], [3.428, 6.192, 17.069], [5.232, 7.602, 17.797], [8.377, 1.221, 16.777]]}, "structure_after_r2SCAN": {"cell_angstrom": [10.5, 10.5, 29.0], "elements": "Si O O O O Si Si O O O Si O Si O O Si Si O Si Si O O O O O O O Si O O Si O O O O O O O Si O Si Si O O Si O Si O O O O Si O O O O Si O O O Si O O Si O O Si O O Si Si Si O Hf Hf O O O O O O O O Hf O Hf O O O O O Hf O Hf O Hf O O O O O Hf Hf O O Hf Hf O O O O O Hf Hf O O O O Hf Hf O O O O Hf Hf O O O O Hf Hf O O Hf Hf O Hf Hf O O O Hf O Lu Lu O O O O O O O Ho O O Lu Lu Lu O Lu O Ho O", "tags": "00000101101101110010101010110010110000110110010101101101111000011010010022122212111111222121212112212111221211122211112212211211122222211221221111111111111111111111", "positions_angstrom": [[2.89, 8.423, 5.757], [7.888, 6.806, 6.105], [8.286, 2.009, 7.083], [9.665, 8.575, 5.609], [4.387, 8.602, 5.181], [8.029, 2.055, 15.428], [6.776, 9.222, 8.638], [4.188, 3.293, 9.837], [1.672, 6.702, 12.229], [8.072, 8.752, 7.774], [6.77, 0.178, 13.526], [0.129, 5.773, 10.45], [1.938, 3.24, 6.824], [7.254, 10.563, 9.377], [6.611, 6.959, 11.955], [9.357, 5.05, 9.753], [1.843, 8.073, 8.298], [3.144, 2.26, 6.344], [8.012, 6.227, 12.192], [1.388, 6.0, 6.298], [6.495, 2.27, 10.455], [4.971, 0.527, 5.591], [0.584, 4.266, 12.79], [1.742, 9.541, 5.399], [9.732, 3.493, 9.637], [8.966, 5.626, 8.293], [8.235, 5.297, 10.9], [3.843, 4.933, 16.183], [0.643, 9.047, 7.756], [0.4, 2.81, 6.519], [10.442, 2.082, 10.001], [2.182, 4.626, 6.061], [2.794, 1.911, 13.007], [7.872, 1.273, 14.06], [7.006, 9.18, 5.346], [5.868, 2.868, 6.036], [1.496, 6.551, 7.83], [10.315, 5.756, 6.001], [2.619, 7.722, 11.295], [6.171, 8.256, 9.797], [8.16, 8.385, 6.18], [6.441, 0.664, 10.64], [9.95, 1.522, 11.411], [10.125, 0.452, 6.129], [8.85, 5.644, 6.67], [4.084, 7.131, 11.009], [0.329, 9.528, 6.219], [1.965, 8.113, 9.874], [4.987, 1.571, 8.095], [8.708, 3.511, 15.25], [5.163, 8.987, 12.364], [9.874, 1.693, 7.101], [1.578, 2.254, 10.488], [5.273, 0.817, 13.78], [2.157, 7.042, 5.321], [1.952, 8.231, 15.251], [5.521, 7.907, 11.262], [2.394, 4.673, 10.854], [9.137, 7.363, 12.732], [5.635, 9.435, 7.511], [4.702, 1.822, 6.502], [6.578, 3.609, 8.397], [3.113, 8.473, 7.374], [1.112, 5.262, 11.638], [7.179, 0.142, 11.964], [1.97, 3.516, 8.408], [2.598, 3.417, 9.878], [10.328, 1.296, 8.585], [8.047, 4.34, 6.205], [5.534, 2.664, 9.206], [7.188, 3.207, 6.927], [5.518, 9.542, 5.898], [4.182, 2.372, 21.596], [0.681, 0.902, 22.99], [2.355, 7.836, 17.075], [7.677, 2.372, 21.601], [5.926, 4.859, 23.366], [5.932, 7.3, 23.417], [5.935, 9.247, 19.639], [5.933, 10.109, 23.363], [9.319, 6.256, 18.906], [2.432, 4.359, 15.702], [2.375, 8.939, 19.792], [3.986, 10.151, 19.305], [5.932, 6.229, 18.984], [0.722, 5.217, 19.09], [0.678, 4.9, 21.409], [0.676, 7.623, 21.604], [0.686, 10.151, 21.405], [2.402, 0.914, 19.538], [2.434, 10.106, 23.36], [8.066, 7.658, 14.555], [4.179, 4.9, 21.411], [4.095, 5.184, 19.354], [0.679, 2.374, 21.603], [7.699, 5.163, 19.347], [4.244, 4.012, 17.581], [4.179, 7.621, 21.607], [9.427, 4.859, 23.365], [9.36, 3.772, 19.782], [7.684, 7.619, 21.598], [0.791, 1.998, 12.894], [9.65, 7.65, 17.247], [4.55, 1.33, 18.296], [2.433, 2.048, 23.413], [4.182, 0.902, 22.988], [6.004, 2.603, 18.013], [9.425, 7.304, 23.424], [9.671, 8.613, 15.34], [4.95, 4.443, 15.128], [2.702, 1.304, 16.078], [4.185, 10.146, 21.406], [7.68, 6.153, 22.993], [9.428, 3.489, 21.892], [0.856, 6.417, 17.331], [9.494, 0.885, 19.655], [0.7, 9.095, 17.558], [9.119, 6.181, 15.918], [7.678, 0.904, 22.992], [9.429, 8.739, 21.889], [5.9, 3.723, 19.763], [2.427, 4.856, 23.365], [9.433, 10.112, 23.357], [9.537, 8.9, 19.784], [9.39, 2.308, 18.271], [2.429, 8.737, 21.889], [0.652, 10.586, 13.65], [7.378, 1.347, 18.574], [2.433, 3.832, 19.682], [5.927, 2.052, 23.419], [5.928, 3.492, 21.891], [5.932, 8.737, 21.89], [2.423, 7.298, 23.419], [7.68, 10.149, 21.408], [0.675, 6.152, 22.995], [7.882, 10.013, 19.312], [3.958, 9.012, 17.62], [2.43, 3.49, 21.889], [4.176, 6.151, 22.996], [2.529, 6.308, 19.164], [9.427, 2.052, 23.418], [7.68, 4.897, 21.41], [0.728, 10.246, 19.32], [7.63, 4.023, 17.73], [11.148, 0.499, 15.771], [7.096, 4.863, 15.525], [6.489, 2.39, 16.004], [11.103, 1.272, 17.857], [10.985, 2.429, 14.805], [2.365, 9.031, 12.197], [4.853, 0.394, 10.542], [10.879, 3.811, 17.66], [7.058, 9.322, 14.337], [3.982, 2.314, 14.727], [6.634, 6.935, 15.816], [7.89, 8.699, 17.73], [0.685, 8.483, 13.556], [2.482, 2.338, 17.966], [3.824, 0.083, 12.263], [7.735, 5.568, 13.645], [10.705, 4.445, 15.505], [3.932, 6.437, 16.777], [5.821, 7.864, 17.52], [8.981, 1.264, 16.477]]}, "notes_on_the_results": {"known_limit": "Where our DFT code holds a lanthanide's 4f shell in the core, it uses pslibrary's PAW files with an added f projector. That projector was set by agreement with VASP, so a repeat in VASP isn't wholly independent. "}, "run_times": ["melt and quench of 2 cells with the learned potential PET-MAD, 64 runs (164 atoms): 2,231 to 6,120 s each on 4 vCPUs (AMD EPYC, Intel Xeon).", "r²SCAN relaxation in our DFT code, 128 runs (164 atoms): 119 to 1,340 s each on 16 vCPUs (AMD EPYC, Intel Xeon).", "HSE06 single point in our DFT code, 4 runs (164 atoms): 562 to 1,025 s each on 16 vCPUs (AMD EPYC, Intel Xeon)."]}